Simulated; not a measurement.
{"formula": "Ta5NbW6", "space_group": "Immm", "property": "optical response and colour of a metal", "method": {"name": "r²SCAN", "program": "dft", "known_error": "In our tests on 21 metals, its reflectance near 633 nm missed the measured one by 4 percentage points in the median, but by 19 to 28 in copper, TiN and AuAl₂, and in an earlier test by 38 in VN."}, "notes": ["The spectrum is that of independent particles, without local fields or spin–orbit coupling. The free electrons' damping isn't calculated, but taken as 0.1 eV. The transitions between bands are smeared by 0.1 eV, and their lifetimes, which would smooth peaks and dips, are left out.", "A reflectance is a flat surface's at normal incidence, and the colour is that of its mirror reflection in daylight. They and ε are means over polarisations. The film is free-standing and has that mean ε, and the sunlight is AM1.5G. The sphere is far smaller than the wavelength, and a value for a range is a mean over photon energy.", "The lowest plasmon is taken as the first energy at which ε₁ rises through zero with an ε₂ under 2, or under 5 if that zero is sharp."], "values": {"unscreened_plasma_energy_of_free_electrons_eV": 7.62, "least_unscreened_plasma_energy_over_polarisations_eV": 7.44, "polarisation_of_plasmon_and_onset": "none, as they are those of the mean ε", "lowest_plasmon_eV": null, "interband_onset_eV": null, "reflectance_percent": {"450 nm": 49, "550 nm": 48, "633 nm": 54, "650 nm": 57}, "permittivity_at_633_nm": {"ε1": -3.5, "ε2": 15}, "interband_ε2": {"0.5 eV": 21, "0.75 eV": 19, "1 eV": 21, "1.25 eV": 21, "1.5 eV": 22, "2 eV": 15, "3 eV": 18, "5 eV": 22}, "plasmonic_quality_−ε1/ε2_at_633_nm": 0.23, "colour_CIELAB": {"L*": 76, "a*": 4, "b*": 0, "C*": 4}, "sunlight_absorbed_by_an_opaque_piece_percent": 35, "daylight_through_a_10_nm_film_percent": 28, "width_of_hyperbolic_range_eV": 0.0, "absorption_of_a_small_sphere_in_water_um2_per_um3": {"400 to 700 nm": 14, "700 to 1350 nm": 4.5}, "mean_interband_ε2_from_800_to_2500_nm": 21}, "structure": {"cell": {"a": 4.561, "b": 6.457, "c": 13.681}, "sites": [["Ta", "2a", 0, 0, 0], ["Ta", "4i", 0, 0, 0.3326], ["Ta", "4j", 0.5, 0, 0.1665], ["Nb", "2d", 0.5, 0, 0.5], ["W", "4h", 0, 0.2495, 0.5], ["W", "8l", 0, 0.2503, 0.1665]], "relaxed_in": "r²SCAN", "starting_structure": "a calculated one from the Alexandria database"}, "ground_state": {"method": "r²SCAN", "program": "dft", "energy_above_hull_meV_per_atom": 15, "magnetic_order": "none"}, "notes_on_the_results": {"notes": ["The free electrons' plasma energy is 7.62 eV (7.4 along a, 7.9 along b and 7.5 along c). The mean ε₁ first rises through zero at 2.15 eV, but with an ε₂ of 16 that is too damped to count as a plasmon. The mean ε has no plasmon up to 24 eV.", "Up to 8 eV, the mean ε₂ of the transitions between bands has local peaks of 18 at 2.7 eV and 23 at 5.1 eV. It is already over 1 at 0.3 eV, the lowest energy that is looked at, so no onset is given.", "Between 0.5 and 5 eV, a small sphere of it in water absorbs with its most prominent peak at 4.06 eV, where its cross-section for each volume is 27 μm² per μm³ and ε is 2.3 + 14i. The sphere's plasmon needs ε₁ near −3.5 and a small ε₂."]}, "run_times": {"this_property": ["r²SCAN single point with independent-particle optics (12 atoms, 320 k-points, 160-point k-mesh for the optics, 204 bands, k·p interpolation between the k-points): 6.0 min on 4 vCPUs (AMD EPYC)."]}}